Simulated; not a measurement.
{"formula": "Cs2TeI6", "space_group": "Fm-3m", "property": "relaxed structure and ground state", "method": {"name": "optB86b-vdW", "program": "VASP 6.6.1", "in_general": "The crystal is relaxed with density functional theory in VASP, a plane-wave PAW code, using optB86b-vdW, a nonlocal van der Waals functional, with spin. DFT starts from a learned potential's guess (PET-MAD or PET-OMat) where that lies near the starting structure, and from the starting structure too where the guess goes far. A few collinear magnetic orders are tried wherever a moment survives, and the relaxation keeps the starting symmetry unless such an order lowers it. All this is at 0 K, for perfectly ordered crystals, without zero-point energy, spin–orbit coupling or a Hubbard U. VASP gives the energies, forces and stresses, and our own optimiser moves the atoms and the cell, with the stress corrected for the finite cutoff.", "caveats": ["Spin–orbit coupling, which is left out, may narrow this gap. In our tests on 207 iodides, pooled over methods from PBE and r²SCAN to hybrids and G₀W₀, it took 0.2 eV off the gap in the median, and up to 0.5."]}, "values": {"volume_Å3_per_atom": 44.08, "density_g_per_cm3": 4.83, "formation_energy_eV_per_atom": -0.865, "band_gap_eV": 1.11, "least_direct_gap_eV": 1.48, "magnetic_order": "none"}, "structure": {"cell": {"a": 11.664}, "sites": [["Cs", "8c", 0.25, 0.25, 0.25], ["Te", "4a", 0, 0, 0], ["I", "24e", 0.2537, 0, 0]], "relaxed_in": "optB86b-vdW", "starting_structure": "a calculated one from the Materials Project", "before_relaxation": {"space_group": "Fm-3m", "cell": {"a": 11.865}, "sites": [["Cs", "8c", 0.25, 0.25, 0.25], ["Te", "4a", 0, 0, 0], ["I", "24e", 0.2493, 0, 0]]}}, "measured": ["Measured at an unlisted temperature: a = 11.700 Å (Manojlovic, Bulletin of the Institute of Nuclear Sciences Boris Kidrich 6, 149, 1956; COD 1534979). The relaxed volume is 0.9% smaller. Only the cell is compared, since that entry's coordinates are uncertain."], "notes_on_the_results": {"notes": ["Relaxed Cs₂TeI₆: space group Fm-3m, 9 atoms in the primitive cell, 44.08 Å³ per atom, 4.83 g/cm³", "Neighbours: Cs has 12 I at 4.12 Å [CsI₁₂ cuboctahedron]. Te has 6 I at 2.96 Å [TeI₆ octahedron]. I has 1 Te at 2.96 Å and 4 Cs at 4.12 Å.", "Formation energy: −0.865 eV per atom, from bcc Cs (space group Im-3m), trigonal Te (space group P3_121) and solid I₂ (space group Cmce).", "Magnetism: no moments survive from a start with parallel spins.", "Band gap (optB86b-vdW): 1.11 eV, indirect, from Γ to L. The least direct gap is 1.48 eV, at L. Spin–orbit coupling, which is left out, may narrow this gap. In our tests on 207 iodides, pooled over methods from PBE and r²SCAN to hybrids and G₀W₀, it took 0.2 eV off the gap in the median, and up to 0.5."]}, "run_times": {"this_calculation": ["VASP, optB86b-vdW single point (9 atoms, 16 k-points, spin-polarised, light settings): 40 s on 16 vCPUs (Intel Xeon).", "The learned potential PET-OMat, finite-difference Hessian to precondition DFT's relaxation, 2 runs (9 atoms): 10 to 11 s each on 4 vCPUs (Intel Xeon).", "VASP, optB86b-vdW relaxation, 2 runs (9 atoms): 1.9 min (4×4×4 k-mesh, 3 steps) and 4.2 min (16 k-points, 5 steps) on 16 vCPUs (Intel Xeon).", "VASP, optB86b-vdW single point with band energies (9 atoms, 3×3×3 k-mesh, bands at 35 k-points): 2.1 min on 16 vCPUs (AMD EPYC).", "Together these used 2.4 vCPU-hours."]}}